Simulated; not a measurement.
{"formula": "La4Ni3Rh", "space_group": "Pmm2", "property": "plasma frequency and Fermi velocity", "method": {"name": "r²SCAN", "program": "The DFT code and BoltzTraP2 26.3.1", "known_error": "In our tests on 28 metals, its plasma frequencies missed the measured ones by 13% in the median and were mostly too high, most of all in the magnets Fe and FeSn, at 1.7 and 2.6 times the measured."}, "notes": ["BoltzTraP2 interpolated the bands from 504 irreducible k-points. The sums over the Fermi surface are at 300 K, without spin–orbit coupling. The plasma frequency is Drude's, unscreened. All electrons are taken to have one mean free path λ, which isn't calculated. Correlations that make electrons heavier are left out."], "structure": {"cell": {"a": 3.87, "b": 4.323, "c": 10.983}, "sites": [["La", "1a", 0, 0, 0], ["La", "1b", 0, 0.5, 0.2687], ["La", "1c", 0.5, 0, 0.5021], ["La", "1d", 0.5, 0.5, 0.7697], ["Ni", "1a", 0, 0, 0.7044], ["Ni", "1b", 0, 0.5, 0.5651], ["Ni", "1c", 0.5, 0, 0.2191], ["Rh", "1d", 0.5, 0.5, 0.0483]], "relaxed_in": "r²SCAN", "starting_structure": "a calculated one from the Alexandria database"}, "values": {"plasma_frequency_eV": 3.9, "rms_fermi_velocity_1e5_m_per_s": 4.4, "resistivity_times_mean_free_path_1e-16_ohm_m2": 15.0, "lowest_plasma_frequency_eV": 2.72, "highest_plasma_frequency_eV": 4.42, "resistivity_times_mean_free_path_along_best_axis_1e-16_ohm_m2": 11.8, "resistivity_times_mean_free_path_along_worst_axis_1e-16_ohm_m2": 29.3}, "ground_state": {"method": "r²SCAN", "program": "dft", "energy_above_hull_meV_per_atom": 6, "magnetic_order": "none"}, "notes_on_the_results": {"notes": ["The plasma frequency is 4.42 eV along b, 4.32 along a and 2.72 along c, with a root mean square of 3.90. On their own k-mesh, these sums have 0.69 states per eV and atom at the Fermi level.", "The resistivity times λ is 11.8 × 10⁻¹⁶ Ω m² along b, 12.4 along a and 29.3 along c, with a harmonic mean of 15.0."]}, "run_times": {"this_property": ["r²SCAN single point with band energies (8 atoms, 240 k-points, bands at 82 k-points): 37 s on 4 vCPUs (Intel Xeon).", "r²SCAN single point with band energies, 4 runs (8 atoms, 240 k-points): from 18 s (bands at 204 k-points) to 37 s (bands at 320 k-points) on 16 vCPUs (AMD EPYC), summing to 1.7 min.", "BoltzTraP2, band interpolation and Boltzmann transport, 3 runs (8 atoms, 6 bands): from 4 s (504 irreducible k-points) to 5 s (204 irreducible k-points) on 4 vCPUs (AMD EPYC), summing to 14 s.", "Together these used 31 vCPU-minutes."]}}